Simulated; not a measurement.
{"material": "amorphous Hf₀.₈Al₀.₂O₁.₁₆N₀.₅ on InGaAs₂", "family": "amorphous insulators on silicon, germanium and other cubic channels", "design": {"channel": "InGaAs2", "host": "Hf", "guest": "Al", "share": 0.2, "nitrogen": 0.3}, "what": "one periodic stack of amorphous Hf₀.₈Al₀.₂O₁.₁₆N₀.₅ and InGaAs₂(001), with two interfaces", "formula": "Al11Ga24Hf45In24As40N31O72", "method": "A stack is periodic, with two abrupt interfaces on InGaAs₂(001), and has no native oxide, interlayer, hydrogen or fixed charge. Both of the channel's faces end in Ga and In. The insulator has just enough extra anions to take the electrons of the faces' cut bonds. The channel is an unstrained, ordered cell of eight atoms, and not a random alloy. The insulator was melted and quenched between the faces by the learned potential PET-MAD, with every mass set to 25 u, under restraints that keep the channel whole, its back bonds free of anions, the anions apart and the film unpolarised. Then r²SCAN relaxed it for up to about eight steps at one k-point, with the channel's inner planes held, and lined up the two sides by the potentials at their atoms. The insulator's edges are medians over 6 cells of the glass alone, which PET-MAD quenched and r²SCAN relaxed. They are from PBE0 with 1/ε∞ of exact exchange, in one snapshot of PET-MAD's zero-point and 300 K vibrations. The channel's edges are HSE06's at r²SCAN's lattice, with the valence edge raised as spin–orbit coupling raises r²SCAN's. The code is our DFT code, but for the channel's lattice and spin–orbit shift and the glass's ε∞, which are VASP's.", "check_against_measurements": {"summary": "This method failed its check, against internal photoemission from one group on 12 channels and photoemission from seven groups on silicon. Between channels, a change in the insulator's conduction edge over the channel's valence edge was 0.68 eV off (root mean square), where 0.5 was allowed and predicting no change gives 0.70. A change of insulator was 0.69 eV off for electrons, against 0.64, and 0.87 for holes, against 0.92. Without silica, both were about twice as far off as predicting no change. Against internal photoemission, the conduction edges of insulators other than silica lay 0.5 eV too low on silicon, on average, and 0.5 eV too high on germanium. Barriers for holes were 0.7 eV too high on average, and Al₂O₃'s and HfO₂'s on silicon 0.9 to 2.3 eV too high. Nine of the alloy channels weren't compared, SiGe among them. The channel's gap, which the barrier for electrons subtracts, is unchecked, as are the density, the permittivity and the bonds.", "properties": {}}, "caveats": ["The potential feels no long-range field, and it sets where the ions near the interface end up, and so the interface's dipole. Melting eight pairs again in r²SCAN moved their mean barriers by up to 0.7 eV, and the standard errors leave that out.", "A stack has a gap if r²SCAN gives it over 0.3 eV at its one k-point. The others are averaged in, and the mean is unsound if they are the majority.", "By our own rule, a cell is partly crystallised if its cations' strongest Bragg peak is over half a perfect crystal's. Glassy ones have 0.15 to 0.4 of it, and some lie between.", "The hybrid's gaps of these glasses can miss those of real films by about 2 eV either way. Silica's is 9.9 eV against a measured 8.9 (Afanas'ev and Stesmans, 2000)."], "against_photoemission": "This very pair wasn't compared. In the check's HfO₂ on InGaAs₂, the insulator's conduction edge over the channel's valence edge is within 0.1 eV of one group's measured value, and the barrier for holes is 0.55 eV above what follows from that group's gap of the insulator. Nitrogen moves the valence edge, and this design may miss by another amount.", "this_stack": {"electron_barrier_ev": 2.249, "hole_barrier_ev": 1.551, "r2scan_gap_at_one_k_point_ev": 1.453}, "mean_of_all_stacks": {"electron_barrier_ev": 2.188, "hole_barrier_ev": 1.612, "percent_with_a_gap": 100.0}, "partly_crystallised": false, "strongest_bragg_peak_of_the_cations": 0.226, "mean_atom_of_the_channel_faces": {"bonds_to_insulator_anions": 2.0, "bonds_to_insulator_cations": 0.25, "bonds_along_the_face": 0.0, "share_with_under_four_bonds": 0.125}, "largest_force_left_ev_angstrom": 0.274, "quench_ps": 13.8, "structure_from_learned_potential": {"lattice_angstrom": [[11.782, 0.0, 0.0], [0.0, 11.782, 0.0], [0.0, 0.0, 31.818]], "sites_fractional": [["Ga", 0.004, 0.0073, 0.4714], ["In", 0.2734, 0.2683, 0.4518], ["Ga", 0.0521, 0.5425, 0.4656], ["In", 0.2522, 0.7648, 0.4593], ["Ga", 0.501, 0.0019, 0.4605], ["In", 0.736, 0.1878, 0.4722], ["Ga", 0.5145, 0.5182, 0.4663], ["In", 0.7625, 0.7698, 0.4621], ["As", 0.115, 0.3848, 0.4187], ["As", 0.3933, 0.1256, 0.4115], ["As", 0.1115, 0.8868, 0.4181], ["As", 0.3945, 0.6348, 0.4175], ["As", 0.6231, 0.3654, 0.4261], ["As", 0.8978, 0.1314, 0.4202], ["As", 0.6194, 0.8785, 0.415], ["As", 0.8999, 0.6323, 0.4206], ["Ga", 0.0018, 0.2551, 0.3704], ["In", 0.249, 0.0009, 0.3693], ["Ga", 0.0019, 0.7549, 0.3704], ["In", 0.2579, 0.5087, 0.3711], ["Ga", 0.5103, 0.2596, 0.3705], ["In", 0.7583, 0.0063, 0.3712], ["Ga", 0.5062, 0.7524, 0.3695], ["In", 0.7512, 0.4983, 0.3754], ["As", 0.1151, 0.125, 0.324], ["As", 0.385, 0.375, 0.324], ["As", 0.1151, 0.625, 0.324], ["As", 0.385, 0.875, 0.324], ["As", 0.6151, 0.125, 0.324], ["As", 0.885, 0.375, 0.324], ["As", 0.6151, 0.625, 0.324], ["As", 0.885, 0.875, 0.324], ["Ga", 0.0, 0.0, 0.2777], ["In", 0.25, 0.25, 0.2777], ["Ga", 0.0, 0.5, 0.2777], ["In", 0.25, 0.75, 0.2777], ["Ga", 0.5, 0.0, 0.2777], ["In", 0.75, 0.25, 0.2777], ["Ga", 0.5, 0.5, 0.2777], ["In", 0.75, 0.75, 0.2777], ["As", 0.1151, 0.375, 0.2314], ["As", 0.385, 0.125, 0.2314], ["As", 0.1151, 0.875, 0.2314], ["As", 0.385, 0.625, 0.2314], ["As", 0.6151, 0.375, 0.2314], ["As", 0.885, 0.125, 0.2314], ["As", 0.6151, 0.875, 0.2314], ["As", 0.885, 0.625, 0.2314], ["Ga", 0.0, 0.25, 0.1851], ["In", 0.25, 0.0, 0.1851], ["Ga", 0.0, 0.75, 0.1851], ["In", 0.25, 0.5, 0.1851], ["Ga", 0.5, 0.25, 0.1851], ["In", 0.75, 0.0, 0.1851], ["Ga", 0.5, 0.75, 0.1851], ["In", 0.75, 0.5, 0.1851], ["As", 0.1151, 0.125, 0.1389], ["As", 0.385, 0.375, 0.1389], ["As", 0.1151, 0.625, 0.1389], ["As", 0.385, 0.875, 0.1389], ["As", 0.6151, 0.125, 0.1389], ["As", 0.885, 0.375, 0.1389], ["As", 0.6151, 0.625, 0.1389], ["As", 0.885, 0.875, 0.1389], ["Ga", 0.0026, 0.998, 0.0939], ["In", 0.2477, 0.2531, 0.0909], ["Ga", 0.0036, 0.5037, 0.0918], ["In", 0.2433, 0.7542, 0.0893], ["Ga", 0.4981, 0.9993, 0.0925], ["In", 0.7468, 0.2518, 0.093], ["Ga", 0.5004, 0.5009, 0.0925], ["In", 0.7498, 0.747, 0.092], ["As", 0.1233, 0.3884, 0.0421], ["As", 0.379, 0.1189, 0.042], ["As", 0.0959, 0.8738, 0.0422], ["As", 0.3819, 0.6197, 0.0445], ["As", 0.6198, 0.3804, 0.0444], ["As", 0.8842, 0.1217, 0.0502], ["As", 0.6059, 0.868, 0.0468], ["As", 0.88, 0.6163, 0.0447], ["Ga", 0.9977, 0.2527, 0.0073], ["In", 0.2166, 0.0166, 0.9978], ["Ga", 0.9561, 0.7524, 0.9917], ["In", 0.2859, 0.4794, 0.9902], ["Ga", 0.4744, 0.2748, 0.0061], ["In", 0.7521, 0.9868, 0.0073], ["Ga", 0.4957, 0.7401, 0.9982], ["In", 0.7829, 0.4695, 0.992], ["O", 0.7345, 0.9366, 0.671], ["N", 0.9575, 0.9719, 0.7759], ["N", 0.9831, 0.7267, 0.7954], ["O", 0.9742, 0.5253, 0.5174], ["Al", 0.6799, 0.4177, 0.7653], ["Hf", 0.1007, 0.5951, 0.7966], ["Hf", 0.1016, 0.1422, 0.9169], ["N", 0.2849, 0.9822, 0.5691], ["Al", 0.8535, 0.3447, 0.9178], ["Hf", 0.9508, 0.1641, 0.5685], ["O", 0.4514, 0.1514, 0.5728], ["Hf", 0.815, 0.0716, 0.766], ["O", 0.5899, 0.6439, 0.9631], ["O", 0.2509, 0.691, 0.8118], ["O", 0.0859, 0.4002, 0.631], ["Hf", 0.2955, 0.6079, 0.5404], ["N", 0.1208, 0.8245, 0.6204], ["N", 0.9154, 0.9957, 0.6036], ["Hf", 0.5452, 0.4753, 0.9345], ["N", 0.0702, 0.0434, 0.5269], ["O", 0.1561, 0.853, 0.7425], ["O", 0.3952, 0.9132, 0.4868], ["Hf", 0.7255, 0.6177, 0.6361], ["Hf", 0.1132, 0.0257, 0.8057], ["O", 0.6644, 0.959, 0.5731], ["Hf", 0.8853, 0.8555, 0.8266], ["O", 0.8553, 0.7468, 0.6369], ["Hf", 0.8946, 0.6481, 0.551], ["O", 0.0565, 0.9084, 0.8484], ["O", 0.7192, 0.9551, 0.7953], ["Hf", 0.8262, 0.9341, 0.5458], ["O", 0.6983, 0.6962, 0.6926], ["O", 0.378, 0.2264, 0.8788], ["O", 0.8955, 0.3285, 0.9721], ["N", 0.0602, 0.7281, 0.9482], ["Hf", 0.6097, 0.9068, 0.6293], ["O", 0.3538, 0.3102, 0.769], ["O", 0.8574, 0.7789, 0.7349], ["O", 0.6222, 0.6146, 0.4868], ["N", 0.1114, 0.5779, 0.8638], ["Hf", 0.43, 0.7225, 0.6185], ["N", 0.6172, 0.3073, 0.5546], ["Hf", 0.5886, 0.7324, 0.8374], ["O", 0.8383, 0.1189, 0.7047], ["Hf", 0.2816, 0.5755, 0.6961], ["O", 0.8742, 0.9247, 0.4851], ["O", 0.8414, 0.497, 0.6669], ["O", 0.1901, 0.5979, 0.4812], ["O", 0.6421, 0.4682, 0.6377], ["N", 0.2727, 0.398, 0.6906], ["O", 0.0205, 0.5976, 0.5935], ["O", 0.1051, 0.1623, 0.9799], ["Hf", 0.1349, 0.8913, 0.5583], ["O", 0.4245, 0.9564, 0.8881], ["O", 0.2171, 0.5288, 0.7548], ["Al", 0.8616, 0.1811, 0.8543], ["O", 0.3088, 0.52, 0.9254], ["O", 0.7404, 0.0571, 0.9492], ["O", 0.8425, 0.0325, 0.8585], ["Al", 0.3335, 0.3596, 0.9055], ["O", 0.0888, 0.2598, 0.5495], ["O", 0.1664, 0.117, 0.8563], ["N", 0.3614, 0.1673, 0.6811], ["N", 0.5111, 0.4171, 0.8772], ["N", 0.7063, 0.4205, 0.9321], ["O", 0.7563, 0.74, 0.8152], ["Hf", 0.6223, 0.676, 0.5456], ["Hf", 0.9238, 0.3753, 0.7676], ["N", 0.0504, 0.3301, 0.7143], ["N", 0.2272, 0.7784, 0.5268], ["Al", 0.9955, 0.8397, 0.7454], ["O", 0.1835, 0.3061, 0.9129], ["N", 0.8025, 0.1225, 0.5378], ["N", 0.4183, 0.3618, 0.9625], ["N", 0.6103, 0.7331, 0.6124], ["Hf", 0.736, 0.3812, 0.5905], ["Hf", 0.6804, 0.4326, 0.8569], ["O", 0.7741, 0.3381, 0.7316], ["N", 0.7891, 0.4772, 0.802], ["N", 0.4469, 0.7285, 0.551], ["Hf", 0.3214, 0.82, 0.7765], ["O", 0.3653, 0.7013, 0.7346], ["Hf", 0.3854, 0.0679, 0.6226], ["Hf", 0.8195, 0.95, 0.9143], ["Hf", 0.558, 0.9631, 0.7693], ["Hf", 0.439, 0.3073, 0.8251], ["O", 0.8936, 0.3359, 0.5719], ["O", 0.5596, 0.6356, 0.7885], ["O", 0.8481, 0.608, 0.9478], ["O", 0.2907, 0.4239, 0.8527], ["O", 0.6679, 0.6058, 0.8779], ["O", 0.4325, 0.4847, 0.5184], ["Al", 0.3914, 0.8253, 0.9091], ["O", 0.4115, 0.8209, 0.9628], ["O", 0.249, 0.776, 0.8967], ["O", 0.0012, 0.1968, 0.6308], ["Hf", 0.4453, 0.3329, 0.5525], ["Hf", 0.7205, 0.706, 0.9268], ["O", 0.9609, 0.812, 0.5622], ["N", 0.7609, 0.7675, 0.5296], ["O", 0.5725, 0.8353, 0.7314], ["Hf", 0.6226, 0.1255, 0.5526], ["Hf", 0.5465, 0.6678, 0.7252], ["N", 0.4462, 0.1267, 0.8048], ["O", 0.2383, 0.183, 0.6089], ["N", 0.756, 0.5617, 0.5731], ["Hf", 0.8404, 0.6359, 0.7728], ["N", 0.9821, 0.8903, 0.6845], ["O", 0.3853, 0.9658, 0.7428], ["Hf", 0.1913, 0.3593, 0.7535], ["N", 0.0733, 0.3921, 0.8046], ["Hf", 0.2212, 0.143, 0.5483], ["O", 0.9494, 0.4507, 0.897], ["Hf", 0.6716, 0.1602, 0.6814], ["Hf", 0.9494, 0.0593, 0.6628], ["Hf", 0.2878, 0.6188, 0.8715], ["O", 0.6759, 0.8409, 0.8932], ["O", 0.6411, 0.0958, 0.7395], ["N", 0.8999, 0.784, 0.8872], ["N", 0.9663, 0.5349, 0.7461], ["O", 0.4768, 0.8479, 0.809], ["Hf", 0.148, 0.2592, 0.6594], ["O", 0.5783, 0.3009, 0.6941], ["Hf", 0.3481, 0.1318, 0.7479], ["Al", 0.3641, 0.8621, 0.5369], ["O", 0.126, 0.0652, 0.6755], ["Al", 0.1381, 0.6651, 0.6216], ["O", 0.9869, 0.9993, 0.9262], ["O", 0.5961, 0.3518, 0.8038], ["O", 0.2621, 0.9531, 0.8141], ["Al", 0.7092, 0.4038, 0.6837], ["N", 0.2819, 0.6349, 0.6049], ["O", 0.7498, 0.2804, 0.6448], ["O", 0.2037, 0.9981, 0.9311], ["Hf", 0.9743, 0.6342, 0.9052], ["O", 0.6343, 0.5048, 0.7242], ["O", 0.2094, 0.4615, 0.5506], ["N", 0.1246, 0.6244, 0.6776], ["O", 0.4484, 0.7044, 0.8781], ["Al", 0.8023, 0.8099, 0.6861], ["N", 0.4319, 0.8953, 0.6343], ["O", 0.8189, 0.8343, 0.9702], ["O", 0.5727, 0.0856, 0.6383], ["Hf", 0.35, 0.0669, 0.8545], ["Hf", 0.1505, 0.8986, 0.6788], ["O", 0.4488, 0.6144, 0.6719], ["N", 0.5898, 0.0972, 0.4931], ["Hf", 0.0573, 0.4266, 0.5679], ["O", 0.1878, 0.1487, 0.7647], ["O", 0.9677, 0.2298, 0.8906], ["Hf", 0.0074, 0.4913, 0.6832], ["Hf", 0.4204, 0.3265, 0.67], ["O", 0.8765, 0.2047, 0.7994], ["O", 0.7707, 0.2886, 0.8725], ["Hf", 0.0965, 0.8665, 0.9085], ["Al", 0.9619, 0.8449, 0.621], ["O", 0.321, 0.2482, 0.5141], ["Hf", 0.0995, 0.4021, 0.8677], ["O", 0.4153, 0.3658, 0.6105]]}, "structure_after_r2scan": {"lattice_angstrom": [[11.782, 0.0, 0.0], [0.0, 11.782, 0.0], [0.0, 0.0, 31.818]], "sites_fractional": [["Ga", 0.9992, 1.0, 0.4737], ["In", 0.2718, 0.271, 0.4525], ["Ga", 0.0483, 0.5384, 0.4651], ["In", 0.2508, 0.7645, 0.4589], ["Ga", 0.4966, 0.9959, 0.4611], ["In", 0.734, 0.1787, 0.4768], ["Ga", 0.514, 0.5101, 0.4673], ["In", 0.7614, 0.7659, 0.4643], ["As", 0.1116, 0.3809, 0.4176], ["As", 0.3911, 0.1252, 0.4123], ["As", 0.1077, 0.8849, 0.4181], ["As", 0.3959, 0.6328, 0.4183], ["As", 0.6218, 0.3586, 0.4268], ["As", 0.8942, 0.1292, 0.4221], ["As", 0.6184, 0.8734, 0.4159], ["As", 0.8967, 0.6315, 0.4203], ["Ga", 0.9985, 0.2505, 0.3708], ["In", 0.2477, 0.0002, 0.3704], ["Ga", 0.0006, 0.7536, 0.3707], ["In", 0.2571, 0.5078, 0.3722], ["Ga", 0.5085, 0.2574, 0.3709], ["In", 0.7566, 0.0042, 0.3727], ["Ga", 0.5055, 0.7508, 0.3698], ["In", 0.7487, 0.4956, 0.3766], ["As", 0.1151, 0.125, 0.324], ["As", 0.385, 0.375, 0.324], ["As", 0.1151, 0.625, 0.324], ["As", 0.385, 0.875, 0.324], ["As", 0.6151, 0.125, 0.324], ["As", 0.885, 0.375, 0.324], ["As", 0.6151, 0.625, 0.324], ["As", 0.885, 0.875, 0.324], ["Ga", 0.0, 0.0, 0.2777], ["In", 0.25, 0.25, 0.2777], ["Ga", 0.0, 0.5, 0.2777], ["In", 0.25, 0.75, 0.2777], ["Ga", 0.5, 0.0, 0.2777], ["In", 0.75, 0.25, 0.2777], ["Ga", 0.5, 0.5, 0.2777], ["In", 0.75, 0.75, 0.2777], ["As", 0.1151, 0.375, 0.2314], ["As", 0.385, 0.125, 0.2314], ["As", 0.1151, 0.875, 0.2314], ["As", 0.385, 0.625, 0.2314], ["As", 0.6151, 0.375, 0.2314], ["As", 0.885, 0.125, 0.2314], ["As", 0.6151, 0.875, 0.2314], ["As", 0.885, 0.625, 0.2314], ["Ga", 0.0, 0.25, 0.1851], ["In", 0.25, 0.0, 0.1851], ["Ga", 0.0, 0.75, 0.1851], ["In", 0.25, 0.5, 0.1851], ["Ga", 0.5, 0.25, 0.1851], ["In", 0.75, 0.0, 0.1851], ["Ga", 0.5, 0.75, 0.1851], ["In", 0.75, 0.5, 0.1851], ["As", 0.1151, 0.125, 0.1389], ["As", 0.385, 0.375, 0.1389], ["As", 0.1151, 0.625, 0.1389], ["As", 0.385, 0.875, 0.1389], ["As", 0.6151, 0.125, 0.1389], ["As", 0.885, 0.375, 0.1389], ["As", 0.6151, 0.625, 0.1389], ["As", 0.885, 0.875, 0.1389], ["Ga", 0.0021, 0.9983, 0.0929], ["In", 0.2483, 0.2517, 0.0903], ["Ga", 0.0032, 0.5032, 0.0912], ["In", 0.2427, 0.7544, 0.089], ["Ga", 0.4979, 0.9992, 0.0917], ["In", 0.7468, 0.2511, 0.0924], ["Ga", 0.5005, 0.5, 0.092], ["In", 0.7495, 0.7468, 0.0914], ["As", 0.1223, 0.3865, 0.0415], ["As", 0.3771, 0.1168, 0.0403], ["As", 0.0949, 0.8718, 0.0412], ["As", 0.3802, 0.6178, 0.0444], ["As", 0.618, 0.3794, 0.0436], ["As", 0.8827, 0.1203, 0.0488], ["As", 0.6048, 0.867, 0.0454], ["As", 0.8789, 0.6144, 0.0437], ["Ga", 0.9975, 0.25, 0.0055], ["In", 0.2136, 0.0144, 0.9952], ["Ga", 0.9555, 0.7517, 0.9905], ["In", 0.2829, 0.4795, 0.9894], ["Ga", 0.4711, 0.2745, 0.0048], ["In", 0.7524, 0.9844, 0.0048], ["Ga", 0.4932, 0.7367, 0.9973], ["In", 0.7824, 0.4656, 0.9905], ["O", 0.7066, 0.9266, 0.6681], ["N", 0.9615, 0.9727, 0.774], ["N", 0.9799, 0.7263, 0.787], ["O", 0.9726, 0.5223, 0.5166], ["Al", 0.6609, 0.4047, 0.7606], ["Hf", 0.0928, 0.5928, 0.7948], ["Hf", 0.0976, 0.1396, 0.9144], ["N", 0.2817, 0.9737, 0.5689], ["Al", 0.8493, 0.3413, 0.9161], ["Hf", 0.9531, 0.155, 0.5707], ["O", 0.4439, 0.1467, 0.5707], ["Hf", 0.8173, 0.065, 0.7638], ["O", 0.5879, 0.6404, 0.9625], ["O", 0.2465, 0.6867, 0.8106], ["O", 0.105, 0.3926, 0.6292], ["Hf", 0.2925, 0.5981, 0.5369], ["N", 0.118, 0.8085, 0.621], ["N", 0.9165, 0.9892, 0.6082], ["Hf", 0.5454, 0.471, 0.9334], ["N", 0.0628, 0.0309, 0.5292], ["O", 0.168, 0.8552, 0.7436], ["O", 0.3907, 0.9037, 0.486], ["Hf", 0.7321, 0.5964, 0.6392], ["Hf", 0.1188, 0.016, 0.8031], ["O", 0.6605, 0.9399, 0.5699], ["Hf", 0.8871, 0.8462, 0.8222], ["O", 0.8381, 0.7412, 0.6452], ["Hf", 0.8945, 0.638, 0.5527], ["O", 0.0595, 0.8991, 0.8449], ["O", 0.7248, 0.9443, 0.7923], ["Hf", 0.8271, 0.9246, 0.549], ["O", 0.7127, 0.6354, 0.706], ["O", 0.3733, 0.2246, 0.8802], ["O", 0.8962, 0.3259, 0.9702], ["N", 0.0595, 0.7245, 0.9473], ["Hf", 0.5932, 0.8875, 0.6243], ["O", 0.3542, 0.3055, 0.7693], ["O", 0.8418, 0.7969, 0.7333], ["O", 0.6219, 0.6039, 0.4889], ["N", 0.1042, 0.5764, 0.8614], ["Hf", 0.4178, 0.7059, 0.6192], ["N", 0.6168, 0.2969, 0.5521], ["Hf", 0.5927, 0.7239, 0.8376], ["O", 0.8453, 0.0997, 0.7013], ["Hf", 0.2783, 0.5605, 0.7004], ["O", 0.8712, 0.9143, 0.487], ["O", 0.8521, 0.4601, 0.6596], ["O", 0.1874, 0.5958, 0.4768], ["O", 0.6492, 0.441, 0.6403], ["N", 0.2789, 0.3881, 0.692], ["O", 0.0155, 0.5831, 0.5955], ["O", 0.1016, 0.1568, 0.978], ["Hf", 0.1322, 0.8803, 0.5605], ["O", 0.4277, 0.9485, 0.8865], ["O", 0.2107, 0.5171, 0.7571], ["Al", 0.8577, 0.18, 0.8516], ["O", 0.2946, 0.5155, 0.9244], ["O", 0.7398, 0.0526, 0.9467], ["O", 0.8377, 0.0326, 0.8562], ["Al", 0.3259, 0.3574, 0.9052], ["O", 0.0903, 0.2483, 0.5483], ["O", 0.1632, 0.1121, 0.8539], ["N", 0.3715, 0.1775, 0.6806], ["N", 0.5093, 0.4168, 0.876], ["N", 0.7035, 0.4124, 0.932], ["O", 0.7567, 0.7299, 0.8132], ["Hf", 0.6214, 0.663, 0.5477], ["Hf", 0.9117, 0.3765, 0.768], ["N", 0.0559, 0.3203, 0.7129], ["N", 0.2244, 0.7714, 0.5261], ["Al", 0.9892, 0.8411, 0.741], ["O", 0.1773, 0.302, 0.9124], ["N", 0.8005, 0.1118, 0.5409], ["N", 0.4143, 0.3624, 0.9614], ["N", 0.6045, 0.7092, 0.6201], ["Hf", 0.7402, 0.3668, 0.5873], ["Hf", 0.6762, 0.4298, 0.8532], ["O", 0.7691, 0.3391, 0.7286], ["N", 0.7742, 0.4759, 0.7953], ["N", 0.4504, 0.7256, 0.5527], ["Hf", 0.32, 0.8153, 0.7769], ["O", 0.3711, 0.6929, 0.7366], ["Hf", 0.3817, 0.0668, 0.6251], ["Hf", 0.8169, 0.9471, 0.9103], ["Hf", 0.5687, 0.9384, 0.7624], ["Hf", 0.4367, 0.3016, 0.8254], ["O", 0.8978, 0.3289, 0.5686], ["O", 0.5626, 0.6183, 0.79], ["O", 0.8453, 0.6034, 0.9469], ["O", 0.2824, 0.4207, 0.8522], ["O", 0.668, 0.5999, 0.8785], ["O", 0.4316, 0.4753, 0.5184], ["Al", 0.3893, 0.8195, 0.9077], ["O", 0.4081, 0.8149, 0.9616], ["O", 0.2462, 0.7726, 0.8954], ["O", 0.0229, 0.1889, 0.6298], ["Hf", 0.4452, 0.3229, 0.5551], ["Hf", 0.7191, 0.7032, 0.9276], ["O", 0.9536, 0.801, 0.5671], ["N", 0.7595, 0.7549, 0.5314], ["O", 0.6012, 0.8071, 0.7242], ["Hf", 0.6175, 0.1121, 0.5548], ["Hf", 0.5354, 0.6343, 0.7279], ["N", 0.4434, 0.1267, 0.8067], ["O", 0.2497, 0.1854, 0.6064], ["N", 0.7555, 0.5498, 0.5756], ["Hf", 0.8278, 0.6351, 0.7638], ["N", 0.0024, 0.8877, 0.685], ["O", 0.4005, 0.9595, 0.7411], ["Hf", 0.1859, 0.3451, 0.7562], ["N", 0.0627, 0.3874, 0.8042], ["Hf", 0.2246, 0.1346, 0.5481], ["O", 0.943, 0.4486, 0.8951], ["Hf", 0.6813, 0.116, 0.6737], ["Hf", 0.9761, 0.0562, 0.6635], ["Hf", 0.282, 0.6151, 0.8701], ["O", 0.6761, 0.8334, 0.8909], ["O", 0.6436, 0.0744, 0.734], ["N", 0.9032, 0.7815, 0.8845], ["N", 0.9573, 0.5296, 0.7425], ["O", 0.4873, 0.834, 0.8041], ["Hf", 0.179, 0.258, 0.6599], ["O", 0.6005, 0.2615, 0.6869], ["Hf", 0.3585, 0.1291, 0.7475], ["Al", 0.361, 0.8548, 0.5373], ["O", 0.1636, 0.0472, 0.6689], ["Al", 0.1369, 0.651, 0.6216], ["O", 0.9841, 0.9945, 0.9232], ["O", 0.5952, 0.3388, 0.8038], ["O", 0.2716, 0.949, 0.8143], ["Al", 0.7333, 0.3544, 0.675], ["N", 0.276, 0.6214, 0.5995], ["O", 0.7635, 0.2429, 0.6363], ["O", 0.2023, 0.9957, 0.9284], ["Hf", 0.9717, 0.6305, 0.9044], ["O", 0.557, 0.461, 0.7254], ["O", 0.2026, 0.4544, 0.5428], ["N", 0.1295, 0.6108, 0.6773], ["O", 0.445, 0.6988, 0.8766], ["Al", 0.7419, 0.7947, 0.694], ["N", 0.4173, 0.8808, 0.6355], ["O", 0.8161, 0.83, 0.9686], ["O", 0.5647, 0.0681, 0.6292], ["Hf", 0.3505, 0.0641, 0.8558], ["Hf", 0.1702, 0.8825, 0.6776], ["O", 0.436, 0.5936, 0.6716], ["N", 0.5886, 0.0836, 0.4947], ["Hf", 0.0601, 0.4146, 0.5681], ["O", 0.1946, 0.1429, 0.7623], ["O", 0.9638, 0.2267, 0.8882], ["Hf", 0.0137, 0.4738, 0.6817], ["Hf", 0.4498, 0.3436, 0.6747], ["O", 0.8684, 0.2033, 0.7965], ["O", 0.7691, 0.2895, 0.8696], ["Hf", 0.0926, 0.8622, 0.9061], ["Al", 0.9558, 0.8338, 0.6292], ["O", 0.3204, 0.2424, 0.5134], ["Hf", 0.094, 0.3994, 0.8666], ["O", 0.4288, 0.3639, 0.6138]]}, "definitions": "The barrier for holes is the channel's valence edge less the insulator's, and that for electrons is the insulator's conduction edge less the channel's. By our own rule, the glass's valence edge passes over one filled level for every 20 anions, which in oxides usually puts it 0.2 to 0.7 eV under the highest, and with nitrogen can put it further. Its conduction edge passes over up to as many empty levels that are spread over fewer than ten atoms.", "run_times": ["r²SCAN and HSE06 on the channel's crystal in our DFT code (8 atoms): 279 s on 16 vCPUs (AMD EPYC).", "melt, quench and vibrations of the glass with PET-MAD, 6 runs (106 atoms): 945 to 2,847 s each on 4 vCPUs (AMD EPYC, Intel Xeon).", "r²SCAN relaxation of the glass in our DFT code, 6 runs (106 atoms): 215 to 670 s each on 16 vCPUs (AMD EPYC, Intel Xeon).", "levels of the glass in our DFT code, once with HSE06 and twice with dielectric-dependent PBE0, 6 runs (106 atoms): 436 to 1,176 s each on 16 vCPUs (AMD EPYC, Intel Xeon).", "melt and quench of the insulator on the channel with PET-MAD, 10 runs (247 atoms): 934 to 1,339 s each on 16 vCPUs (AMD EPYC).", "r²SCAN relaxation of the stack in our DFT code, 10 runs (247 atoms): 540 to 1,476 s each on 16 vCPUs (Intel Xeon)."]}